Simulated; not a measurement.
{"material": "amorphous SiO₂/largely crystalline HfO₂ with an oxide layer of 50% Ba and 50% Pa", "family": "dipole layers between amorphous silica and largely crystalline hafnia", "design": {"dopant": "Ba", "codopant": "Pa", "share": 50}, "added_cations_1e14_per_cm2": {"Ba": 3.63, "Pa": 3.63}, "method": "Learned potentials made this structure. NEP89 quenched the two films, and PET-MAD relaxed them, and then, with every mass set to 25 u, melted the middle of the stack at 5000 K, held it at 3200 K for 4.5 ps, cooled it to 1400 K in 9 ps and then to 100 K, and relaxed it. r²SCAN at 500 eV (PAW, Γ point, dipole correction) then relaxed it for up to 12 steps, towards 0.12 eV/Å. Atoms tagged 0 stayed where the potentials put them, and those tagged 2 moved as one body. The undoped stacks' and crystalline oxides' values were calculated beforehand in the DFT code, with the same PAW files. A threshold shift is the vacuum step of a blank, which is the same stack with a layer of HfO₂, less this stack's.", "check_against_measurements": "This method missed its check: for six elements, differences between mean shifts were 0.32 V off, where 0.25 was allowed and predicting no change gives 0.44. That supports a large change's direction, and not its size. The other quantities are unchecked. No measured shift was compared for Ba. No measured shift was compared for Pa.", "limits": "There is no silicon channel, gate metal or fixed charge, and the layer was put at the interface by hand. The potentials have no explicit long-range electrostatics. PET-MAD's energies favour large dipoles more than r²SCAN's do, so it probably exaggerates differences between layers. The slab's free faces can set its gap. The melt's height is fixed by an assumed volume for each oxide, which the added thickness mostly repeats.", "note": "This is one small glass. Its step scatters from glass to glass by 0.6 to 1.2 V, depending on the layer, so only the mean of many is a prediction. A state's shares are as the DFT code divides it among the atoms, and another division would give other shares.", "zero_of_the_shifts": "The blank only adds HfO₂ to HfO₂, which should shift nothing, yet its vacuum step lies 0.26 ± 0.05 V from that of the stack with no layer, for an unknown cause. So the zero of these shifts is unsure by about that much, and those from the blank were mostly more negative than the measured ones.", "threshold_shift_of_all_cells_V": {"mean": -0.665, "standard_error": 0.073, "cells": 128, "mean_from_the_stack_with_no_layer": -0.401}, "r2SCAN": {"vacuum_step_hafnia_less_silica_eV": -0.658, "slab_gap_eV": 2.853, "highest_filled_state_shares": {"O": 0.92, "Si": 0.0, "Hf": 0.03, "Ba": 0.04, "Pa": 0.01}, "lowest_empty_state_shares": {"O": 0.13, "Si": 0.0, "Hf": 0.02, "Ba": 0.0, "Pa": 0.85}, "threshold_shift_V": -0.34, "largest_force_left_eV_per_angstrom": 0.113, "dopants": {"Ba": {"effective_coordination_number": 4.51, "oxygen_bond_angstrom": 2.67, "share_of_its_oxygens_on_Si": 0.44, "share_of_its_oxygens_on_Hf": 0.39}, "Pa": {"effective_coordination_number": 6.16, "oxygen_bond_angstrom": 2.232, "share_of_its_oxygens_on_Si": 0.14, "share_of_its_oxygens_on_Hf": 0.68}}, "Si_O_Si_bridges": 45, "oxygens_on_one_Si": 6, "O_O_bonds": 0}, "structure_from_the_learned_potentials": {"cell_angstrom": [10.5, 10.5, 30.0], "elements": "O O Si Si Si Si O Si O O O Si O O O O O O O O Si Si Si Si O O O O O O O Si O O O O O O Si O Si O O O Si Si Si Si O O Si Si Si O O O Si O O O O O O Si Si Si O O O O O O Hf O O O Hf O Hf O O Hf Hf O Hf O O O O Hf O Hf Hf O O O O O O O O O O O O O O O O Hf O O Hf Hf O Hf O O O O Hf Hf Hf O Hf Hf Hf Hf O O O O O O Hf O O O O Hf Hf O O Hf Ba Pa Ba O O O O O O Ba O Pa O O Pa O O O Pa O Ba O", "tags": "0100001111100111010100100100001000100110110110111110111110110001001100001121112222212221222111221122212121111112122221121212122112112221121121211111111111111111111111", "positions_angstrom": [[1.488, 1.186, 7.059], [3.644, 1.529, 9.902], [5.208, 3.607, 6.403], [2.001, 6.512, 8.624], [0.108, 1.765, 7.753], [2.524, 10.424, 6.833], [1.627, 1.761, 11.593], [8.135, 0.761, 12.15], [3.669, 3.279, 11.869], [3.885, 0.699, 12.373], [7.777, 10.164, 10.973], [10.142, 4.735, 8.053], [2.964, 9.984, 8.351], [8.222, 4.839, 11.908], [4.64, 9.623, 10.412], [7.36, 2.262, 12.027], [0.076, 7.246, 5.259], [3.532, 9.954, 14.997], [6.92, 10.474, 6.271], [4.318, 8.612, 12.858], [5.449, 0.636, 6.605], [6.545, 5.991, 6.544], [4.178, 4.788, 11.67], [3.738, 6.014, 6.268], [5.057, 3.62, 8.019], [6.625, 3.82, 10.059], [7.717, 6.801, 5.788], [5.443, 2.107, 5.926], [2.614, 6.814, 5.435], [1.752, 9.341, 5.901], [1.982, 7.304, 10.024], [5.653, 4.68, 9.082], [9.348, 0.839, 7.244], [1.266, 7.563, 7.627], [8.076, 7.606, 10.485], [9.539, 5.99, 7.232], [3.376, 6.123, 7.852], [2.212, 9.584, 11.246], [9.608, 4.662, 10.994], [9.103, 8.836, 6.374], [3.742, 9.682, 11.785], [0.17, 1.636, 9.376], [10.342, 3.314, 7.273], [9.748, 0.826, 11.89], [6.958, 3.796, 11.635], [9.23, 7.217, 6.188], [3.202, 1.824, 11.425], [4.487, 8.774, 14.535], [4.511, 5.239, 10.14], [9.251, 4.641, 9.421], [0.157, 1.792, 10.992], [4.172, 0.146, 9.23], [1.13, 8.413, 10.908], [10.033, 3.192, 11.409], [0.32, 5.539, 11.552], [1.066, 7.711, 12.393], [1.392, 6.124, 12.667], [7.96, 9.428, 8.468], [10.26, 9.006, 10.225], [7.838, 0.14, 13.589], [6.523, 4.466, 5.977], [3.907, 4.44, 5.84], [3.986, 0.092, 6.085], [8.54, 9.023, 9.983], [1.427, 7.761, 6.011], [8.323, 10.082, 7.042], [5.701, 4.635, 12.391], [3.006, 5.714, 12.308], [5.176, 6.732, 6.077], [1.083, 5.178, 8.664], [6.45, 5.825, 8.195], [5.37, 0.556, 8.224], [7.482, 1.79, 20.559], [2.176, 1.799, 16.496], [7.442, 4.25, 22.919], [5.693, 8.152, 20.932], [5.57, 9.57, 19.447], [7.555, 6.65, 15.264], [7.443, 8.031, 24.298], [0.448, 6.785, 22.716], [3.943, 4.256, 22.928], [5.693, 5.367, 23.202], [3.941, 8.034, 24.303], [9.21, 0.419, 20.934], [5.693, 0.123, 23.21], [0.443, 4.255, 22.928], [9.192, 1.486, 24.69], [3.864, 8.48, 19.246], [2.192, 1.49, 24.698], [3.942, 2.786, 24.322], [5.693, 1.488, 24.688], [0.316, 7.027, 20.581], [7.429, 6.994, 20.605], [2.271, 2.944, 20.845], [2.193, 9.183, 24.734], [2.193, 3.935, 24.741], [0.355, 8.465, 18.811], [2.3, 9.526, 17.372], [9.189, 3.931, 24.74], [0.446, 9.509, 22.918], [3.935, 1.537, 22.735], [3.914, 5.791, 19.154], [2.191, 6.74, 24.681], [5.654, 0.402, 21.045], [7.441, 1.533, 22.733], [9.185, 5.644, 21.072], [0.616, 3.123, 19.083], [5.76, 5.628, 21.015], [9.227, 2.946, 20.715], [3.628, 0.374, 16.773], [0.568, 0.631, 18.964], [3.931, 6.785, 22.717], [0.379, 2.07, 17.367], [0.445, 8.033, 24.303], [5.695, 9.178, 24.73], [2.193, 0.128, 23.215], [7.443, 9.505, 22.912], [2.011, 8.153, 20.817], [9.092, 8.202, 20.587], [3.941, 9.51, 22.918], [2.131, 9.607, 19.37], [0.442, 2.786, 24.322], [3.952, 1.854, 20.571], [9.194, 6.736, 24.67], [0.508, 1.803, 20.685], [9.193, 5.366, 23.202], [2.192, 5.373, 23.207], [3.863, 7.066, 20.682], [7.78, 2.42, 15.153], [5.696, 3.932, 24.74], [5.724, 2.913, 20.743], [2.177, 0.397, 21.053], [5.691, 6.738, 24.668], [0.444, 1.538, 22.735], [7.443, 2.784, 24.318], [0.391, 5.711, 19.068], [7.503, 3.103, 18.888], [9.191, 9.176, 24.728], [2.162, 5.656, 21.051], [9.264, 4.339, 19.174], [9.194, 0.122, 23.211], [3.929, 3.196, 18.878], [7.441, 6.779, 22.714], [2.256, 4.497, 19.246], [7.089, 7.717, 12.675], [6.432, 7.596, 16.615], [1.788, 7.138, 16.486], [6.076, 9.085, 14.776], [5.35, 1.451, 16.248], [5.682, 5.358, 17.111], [7.14, 8.254, 18.9], [5.383, 9.379, 17.304], [8.158, 9.104, 16.711], [3.85, 3.878, 15.713], [2.222, 4.759, 17.27], [7.316, 0.658, 15.782], [7.685, 5.711, 18.984], [4.289, 7.36, 15.306], [9.058, 9.656, 18.757], [1.069, 5.706, 14.164], [3.882, 0.513, 18.987], [9.355, 0.826, 16.995], [5.749, 4.444, 19.01], [7.292, 0.391, 19.006], [9.115, 4.61, 14.917], [9.696, 3.714, 17.177]]}, "structure_after_r2SCAN": {"cell_angstrom": [10.5, 10.5, 30.0], "elements": "O O Si Si Si Si O Si O O O Si O O O O O O O O Si Si Si Si O O O O O O O Si O O O O O O Si O Si O O O Si Si Si Si O O Si Si Si O O O Si O O O O O O Si Si Si O O O O O O Hf O O O Hf O Hf O O Hf Hf O Hf O O O O Hf O Hf Hf O O O O O O O O O O O O O O O O Hf O O Hf Hf O Hf O O O O Hf Hf Hf O Hf Hf Hf Hf O O O O O O Hf O O O O Hf Hf O O Hf Ba Pa Ba O O O O O O Ba O Pa O O Pa O O O Pa O Ba O", "tags": "0100001111100111010100100100001000100110110110111110111110110001001100001121112222212221222111221122212121111112122221121212122112112221121121211111111111111111111111", "positions_angstrom": [[1.488, 1.186, 7.059], [3.637, 1.523, 9.904], [5.208, 3.607, 6.403], [2.001, 6.512, 8.624], [0.108, 1.765, 7.753], [2.524, 10.424, 6.833], [1.609, 1.7, 11.608], [8.091, 0.72, 12.102], [3.624, 3.241, 11.888], [3.891, 0.639, 12.343], [7.785, 10.119, 10.925], [10.142, 4.735, 8.053], [2.964, 9.984, 8.351], [8.195, 4.787, 11.875], [4.638, 9.6, 10.377], [7.324, 2.214, 11.952], [0.076, 7.246, 5.259], [3.278, 9.778, 14.776], [6.92, 10.474, 6.271], [4.239, 8.475, 12.717], [5.449, 0.636, 6.605], [6.545, 5.991, 6.544], [4.145, 4.744, 11.654], [3.738, 6.014, 6.268], [5.057, 3.62, 8.019], [6.628, 3.801, 10.024], [7.717, 6.801, 5.788], [5.443, 2.107, 5.926], [2.614, 6.814, 5.435], [1.752, 9.341, 5.901], [2.002, 7.301, 10.016], [5.653, 4.68, 9.082], [9.348, 0.839, 7.244], [1.266, 7.563, 7.627], [8.089, 7.548, 10.424], [9.539, 5.99, 7.232], [3.376, 6.123, 7.852], [2.183, 9.585, 11.197], [9.578, 4.642, 10.96], [9.103, 8.836, 6.374], [3.713, 9.633, 11.728], [0.162, 1.641, 9.376], [10.342, 3.314, 7.273], [9.705, 0.834, 11.888], [6.928, 3.755, 11.6], [9.23, 7.217, 6.188], [3.184, 1.779, 11.431], [4.312, 8.64, 14.385], [4.492, 5.204, 10.131], [9.227, 4.594, 9.39], [0.144, 1.781, 10.997], [4.172, 0.146, 9.23], [1.122, 8.396, 10.886], [10.074, 3.205, 11.42], [0.272, 5.588, 11.429], [1.061, 7.691, 12.369], [1.336, 6.083, 12.592], [7.96, 9.428, 8.468], [10.254, 8.979, 10.202], [7.725, 0.053, 13.503], [6.523, 4.466, 5.977], [3.907, 4.44, 5.84], [3.986, 0.092, 6.085], [8.543, 8.974, 9.952], [1.427, 7.761, 6.011], [8.323, 10.082, 7.042], [5.668, 4.564, 12.361], [2.954, 5.665, 12.265], [5.176, 6.732, 6.077], [1.083, 5.178, 8.664], [6.45, 5.825, 8.195], [5.37, 0.556, 8.224], [7.223, 1.736, 20.295], [1.913, 1.702, 16.243], [7.19, 4.184, 22.645], [5.449, 8.097, 20.666], [5.326, 9.519, 19.18], [7.421, 6.616, 15.078], [7.191, 7.965, 24.024], [0.196, 6.719, 22.442], [3.691, 4.19, 22.654], [5.441, 5.301, 22.928], [3.689, 7.968, 24.03], [8.94, 0.34, 20.63], [5.441, 0.057, 22.936], [0.191, 4.189, 22.654], [8.94, 1.419, 24.417], [3.622, 8.419, 18.983], [1.94, 1.424, 24.424], [3.69, 2.72, 24.048], [5.441, 1.421, 24.414], [0.091, 6.957, 20.314], [7.19, 6.939, 20.348], [2.028, 2.883, 20.58], [1.941, 9.116, 24.461], [1.941, 3.869, 24.467], [0.124, 8.39, 18.608], [2.027, 9.458, 17.128], [8.937, 3.865, 24.466], [0.194, 9.443, 22.644], [3.683, 1.471, 22.461], [3.666, 5.72, 18.894], [1.939, 6.674, 24.408], [5.399, 0.354, 20.772], [7.189, 1.467, 22.459], [8.941, 5.582, 20.791], [0.372, 3.052, 18.822], [5.52, 5.567, 20.721], [8.992, 2.874, 20.47], [3.374, 0.288, 16.522], [0.315, 0.551, 18.719], [3.679, 6.719, 22.444], [0.122, 1.982, 17.121], [0.193, 7.966, 24.029], [5.443, 9.112, 24.456], [1.941, 0.062, 22.942], [7.191, 9.439, 22.638], [1.786, 8.09, 20.574], [8.849, 8.143, 20.34], [3.689, 9.444, 22.644], [1.894, 9.537, 19.123], [0.19, 2.72, 24.049], [3.705, 1.788, 20.305], [8.942, 6.669, 24.396], [0.276, 1.749, 20.424], [8.941, 5.3, 22.928], [1.94, 5.306, 22.933], [3.617, 7.003, 20.415], [7.508, 2.314, 15.026], [5.444, 3.866, 24.467], [5.47, 2.858, 20.48], [1.943, 0.341, 20.784], [5.439, 6.672, 24.395], [0.192, 1.471, 22.462], [7.191, 2.718, 24.045], [0.152, 5.643, 18.793], [7.258, 3.065, 18.673], [8.939, 9.11, 24.454], [1.902, 5.596, 20.775], [9.019, 4.275, 18.936], [8.942, 0.056, 22.937], [3.709, 3.136, 18.627], [7.189, 6.713, 22.44], [2.012, 4.418, 18.977], [7.125, 7.819, 12.66], [6.253, 7.486, 16.454], [1.541, 7.053, 16.311], [5.884, 9.022, 14.647], [5.047, 1.397, 15.96], [5.476, 5.349, 16.883], [6.908, 8.199, 18.656], [5.161, 9.362, 17.069], [7.9, 9.032, 16.506], [3.634, 3.822, 15.467], [1.979, 4.653, 17.012], [7.031, 0.563, 15.661], [7.432, 5.66, 18.717], [4.161, 7.235, 15.166], [8.844, 9.61, 18.584], [0.949, 5.602, 14.048], [3.633, 0.45, 18.711], [9.074, 0.74, 16.841], [5.503, 4.389, 18.788], [7.04, 0.342, 18.733], [8.88, 4.5, 14.734], [9.448, 3.631, 16.947]]}, "run_times": ["melt and quench of 2 cells with the learned potential PET-MAD, 64 runs (166 atoms): 2,533 to 7,048 s each on 4 vCPUs (AMD EPYC, Intel Xeon).", "r²SCAN relaxation, 128 runs (166 atoms): 292 to 1,799 s each on 16 vCPUs (AMD EPYC, Intel Xeon).", "HSE06 single point, 4 runs (166 atoms): 450 to 884 s each on 16 vCPUs (AMD EPYC, Intel Xeon)."]}